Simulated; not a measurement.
{"formula": "Ti2WPt", "space_group": "P4/mmm", "property": "relaxed structure and formation energy", "method": {"name": "r²SCAN", "program": "our DFT code", "known_error": "On alloys and other crystals with few anions or none in our tests, it missed measured formation enthalpies by 0.05 eV per atom and volumes by 1.5% on average. Its competing phases and elements may have used any of our builds. Put on one zero, their energies agreed within 0.13 meV per atom in nine of ten, but about one magnetic run in fifty ended in another state."}, "notes": ["A learned potential took the relaxation's first steps, and DFT finished it. No distortion of lower symmetry was looked for, except any that an order of spins or orbitals brings, so the crystal may be unstable against one.", "The values with spin–orbit coupling rest on a further run, with no atom moved. All the others leave it out. In our tests on six compounds, our DFT code and VASP differed by 0.01 eV per atom on average in the coupling's effect on the formation energy.", "The hull is built from a list of measured and predicted phases of these elements, in the same method. Most of those were relaxed by a learned potential and then loosely by DFT, which in a few left the potential's cell as it was.", "In our tests the cohesive energies of 22 transition metals missed by 0.4 eV per atom on average, and a compound carries its elements' errors in proportion.", "The states at the Fermi level are averaged over about 0.1 eV.", "The formation energy is relative to ω-Ti (lower in r²SCAN than its usual form), bcc W and fcc Pt."], "structure": {"cell": {"a": 3.174, "c": 6.218}, "sites": [["Ti", "2g", 0, 0, 0.2435], ["W", "1c", 0.5, 0.5, 0], ["Pt", "1d", 0.5, 0.5, 0.5]], "relaxed_in": "r²SCAN", "before_relaxation": {"source": "a calculated one from the Alexandria database", "space_group": "P4/mmm", "cell": {"a": 3.188, "c": 6.246}, "sites": [["Ti", "2g", 0, 0, 0.2426], ["W", "1c", 0.5, 0.5, 0], ["Pt", "1d", 0.5, 0.5, 0.5]]}}, "values": {"formation_energy_eV_per_atom": -0.573, "energy_above_hull_meV_per_atom": 39, "cohesive_energy_eV_per_atom": 6.33, "band_gap_eV": 0.0, "states_at_fermi_level_per_eV_per_atom": 0.65, "unenhanced_sommerfeld_coefficient_mJ_per_K2_per_mol_of_atoms": 1.53, "density_g_per_cm3": 12.58, "volume_Å3_per_atom": 15.66, "magnetic_order": "none", "formation_energy_with_spin_orbit_eV_per_atom": -0.559, "band_gap_with_spin_orbit_eV": 0.0, "states_at_fermi_level_with_spin_orbit_per_eV_per_atom": 0.68, "dimensions_of_bonding": 3, "is_polar": false, "nearest_neighbours_Å": {"Ti–W": 2.71, "Ti–Pt": 2.75}, "neighbours": {"Ti": "4 W at 2.71 Å, 4 Pt at 2.75 Å and 6 Ti (1 at 3.03, 4 at 3.17 and 1 at 3.19 Å)", "W": "8 Ti at 2.71 Å, 2 Pt at 3.11 Å and 4 W at 3.17 Å", "Pt": "8 Ti at 2.75 Å, 2 W at 3.11 Å and 4 Pt at 3.17 Å"}, "lowest_mixture_of_other_formulas": [{"formula": "Ti5Pt3", "space_group": "P-4m2", "share_of_atoms": 0.571, "formation_energy_eV_per_atom": -0.866, "structure_is_by_analogy": true}, {"formula": "TiW7", "space_group": "P4/mmm", "share_of_atoms": 0.286, "formation_energy_eV_per_atom": -0.065, "structure_is_from": "OQMD"}, {"formula": "Ti3Pt", "space_group": "Pm-3n", "share_of_atoms": 0.143, "formation_energy_eV_per_atom": -0.694, "structure_is_from": "the Materials Project"}], "energy_above_that_mixture_meV_per_atom": 39}, "notes_on_the_results": {"notes": ["Another structure of this formula, one built by analogy with a form of Ti₂MoPt, in space group Fm-3m, lies 15 meV per atom above the crystal.", "No lower state came from starting with parallel or opposed spins."]}, "run_times": {"relaxation_and_ground_state": ["The learned potential PET-MAD, first guess at the structure, which DFT may not use (4 atoms): 18 s on 4 vCPUs (AMD EPYC).", "Our DFT code, r²SCAN single point, 10 runs: from 5 s (4 atoms, 486 k-points, light settings) to 17 s (8 atoms, 256 k-points, spin-polarised, light settings) on 4 vCPUs (AMD EPYC), summing to 99 s.", "Our DFT code, r²SCAN relaxation (4 atoms, 576 k-points, 5 steps): 10 s on 4 vCPUs (AMD EPYC).", "Our DFT code, r²SCAN relaxation (4 atoms, 3,388 k-points, 5 steps): 11 s on 16 vCPUs (AMD EPYC).", "Our DFT code, r²SCAN single point with band energies (4 atoms, 720 k-points, bands at 306 k-points): 12 s on 4 vCPUs (AMD EPYC).", "Our DFT code, r²SCAN single point with density of states (4 atoms, 2,250 k-points): 16 s on 4 vCPUs (AMD EPYC).", "Our DFT code, r²SCAN+SOC single point with density of states (4 atoms, 2,250 k-points): 13 s on 16 vCPUs (AMD EPYC).", "Together these used 17 vCPU-minutes."]}}